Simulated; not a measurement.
{"subject": "Diffusion of one Cl adatom on bare ZrN(100)", "series": ["Adatoms on bare ZrN(100), in which the adatom changes", "Cl adatoms on bare faces of compounds and semiconductors, in which the substrate changes"], "substrate": "The cell has Zr₃₆N₃₆ and one adatom, in 9.71 × 9.71 Å at 90°, and is 22.4 Å high. The slab was cut from the bulk crystal, with 4 atomic layers. The lowest 2 are held at the bulk's places. Its lattice constants are r²SCAN+rVV10's. The clean slab was relaxed in each semilocal method, also from one random shake, which found nothing lower by over 0.02 eV.", "method": {"r²SCAN+rVV10": "Plane-wave PAW in the DFT code, with a cutoff of 510 eV (the middle of a smooth one), 3 × 3 k-points centred on Γ, Gaussian smearing of 0.15 eV extrapolated to zero, and a dipole correction. Sites and saddles were run without spin, unless a test of each found a lower magnetic state. Each site and saddle is converged to 0.03 eV/Å on DFT's own forces, and each saddle's DFT curvature along its path is negative or nearly zero, unless a doubt says otherwise. Forces had an SCF tolerance of 1e-6 eV an atom, which is looser than the default. Each energy had the default, and the program's search for lower electronic states.", "rev-vdW-DF2": "Converged in the same way in the same cell, with a cutoff of 510 eV. Its points began at r²SCAN+rVV10's, and it had no search of its own for other sites or paths.", "RPBE": "Converged in the same way in the same cell, with a cutoff of 510 eV. Its points began at r²SCAN+rVV10's, and it had no search of its own for other sites or paths.", "search": "The learned potential PET-MAD-S v1.6.0 and then PET-OMAD-S v1.0.0, corrected to this case's 16 r²SCAN+rVV10 points, proposed the structures. From 6 unlike places it found 1 site and traced 1 path between sites. Exchange with the surface's atoms isn't covered. Every energy here is DFT's, but which sites a saddle joins, and the stability of each point in other directions, rest on that corrected potential.", "left_out": "The energies have no zero-point or thermal part, and no spin–orbit coupling. The cell is neutral, and the surface has no defects but those named."}, "known_errors": ["Against 87 measured barriers on flat faces, mostly of metals, r²SCAN+rVV10's median error is 26% (0.08 eV), more often too high than too low, which misses our mark of 20%. Between cases that share an adatom or a substrate and differ by over 0.1 eV, it has the right order in 169 of 186 pairs, with a mean error of 47% of the mean difference. The measurements have errors too, and those of different laboratories sometimes differ severalfold. Only 9 of them aren't on metals (Ge(001), Si(001), TiO2(110), graphene), and there the median error is 31% (0.09 eV), or 26% in PBEsol.", "Against 26 measured adsorption energies of metal atoms, nearly all on metals, r²SCAN+rVV10's median error is 26% (0.53 eV; always guessing the measured median gives 15%), and it binds too strongly in 21. That misses our mark of 10%.", "A harder search from other starts, begun on another potential, was made for 19 random cases of this sort (4 slower ones, on the less symmetric faces above all, had not ended, and may do worse). It changed 1 of 18 barriers by over 0.03 eV (+0.12 eV), and 3 more had a value in only one of the searches. Rearranged structures are only met by chance, and it met one over 0.1 eV below the usual search's lowest in 4 of those cases. In one its lowest site was 0.1 eV (3%) lower.", "Thicker or wider slabs of this sort weren't tried with an adatom."], "meanings": "An adsorption energy is from the clean slab and the free atom, and is negative where the atom binds. A barrier for hopping is the highest saddle on the lowest route that was found from the adatom's lowest site to a copy of it, less that site's energy. A structure counts as rearranged, and not as a site, if an atom of the slab has left its place, or if the adatom lies over 2 Å below where it would touch the slab from above (by covalent radii).", "doubts": ["Some of these results are doubtful; see the notes after them."], "energies_eV": {"barrier for hopping, in the easiest direction": {"r²SCAN+rVV10": 0.189, "rev-vdW-DF2": 0.174, "RPBE": 0.26}, "adsorption energy": {"r²SCAN+rVV10": -4.916, "rev-vdW-DF2": -4.612, "RPBE": -4.329}}, "agreement_between_methods": ["The barrier for hopping spans 0.086 eV among these 3 methods, or 41% of their mean size.", "The adsorption energy spans 0.587 eV among these 3 methods, or 13% of their mean size.", "They agree on the sign of each energy that more than one of them gives."], "rates_per_second": {"about": "At 25, 100, 250 and 400 °C, for crossing one copy of that saddle from the site that its barrier counts from, by transition-state theory with no tunnelling or recrossing. Every method takes r²SCAN+rVV10's prefactors, which treat the adatom alone, on a held slab, as a quantum harmonic oscillator. The prefactors haven't been checked against measurements, and an error of 0.1 eV in a barrier changes a rate 49-fold at 25 °C and 5.6-fold at 400 °C.", "hopping, in the easiest direction": {"prefactor": "1.4e12, 1.4e12, 1.4e12, 1.4e12 (from vibrations of 2.0, 2.0 and 7.9 THz at the site, and 3.5 and 6.1 THz across the saddle)", "note": "The barrier is under 3 kT from 400 °C in rev-vdW-DF2. The motion is then no longer by separate hops, and the rate is only a scale.", "r²SCAN+rVV10": "9.2e8, 4.0e9, 2.2e10, 5.5e10", "rev-vdW-DF2": "1.7e9, 6.4e9, 3.0e10, 7.1e10", "RPBE": "5.8e7, 4.4e8, 4.5e9, 1.6e10", "fastest_over_slowest": "28, 15, 6.7, 4.4"}}, "routes_in_r²SCAN+rVV10": {"barrier for hopping, in the easiest direction": "Routes of this height span the whole plane. On the corrected potential one of them has 1 move, of 3.2 Å, and advances by (3.2, 0.0) Å."}, "sites_and_saddles_in_r²SCAN+rVV10": {"lowest site": {"nearest_neighbours_A": "1 Zr at 2.49", "height_over_the_clean_slab's_outermost_atom_A": 2.56, "most_displaced_atom_of_the_slab": "Zr, by 0.21 Å", "adatom's_Bader_charge_e": -0.76, "adatom's_Hirshfeld_moment_muB": 0.0, "change_in_the_work_function_eV": 1.05, "atoms_around_the_adatom_A": "Cl 0.00 0.00 0.00; Zr 0.01 0.00 -2.49; N -1.62 -1.62 -2.61; N -1.62 1.62 -2.61; N 1.63 -1.62 -2.61; N 1.63 1.62 -2.61"}, "saddle of the hop": {"energy_over_the_lowest_site_eV": 0.189, "nearest_neighbours_A": "2 Zr at 2.81", "height_over_the_clean_slab's_outermost_atom_A": 2.3, "most_displaced_atom_of_the_slab": "N, by 0.17 Å", "adatom's_Bader_charge_e": -0.79, "adatom's_Hirshfeld_moment_muB": 0.0, "change_in_the_work_function_eV": 0.89, "adatom's_rough_share_of_the_motion_along_the_path": 0.97, "atoms_around_the_adatom_A": "Cl 0.00 0.00 0.00; Zr -0.02 1.58 -2.32; Zr -0.02 -1.58 -2.32; N 1.66 0.00 -2.46; N -1.70 0.00 -2.45; N 1.59 3.22 -2.30; N 1.59 -3.23 -2.30; N -1.63 3.22 -2.30; N -1.63 -3.23 -2.30"}}, "clean_surface": {"work_function_eV": {"r²SCAN+rVV10": 2.27, "rev-vdW-DF2": 2.72, "RPBE": 2.16}, "top_layer's_d_band_centre_from_the_Fermi_level_eV": {"r²SCAN+rVV10": {"Zr": 1.39}}}, "free_atom": {"moment_muB": {"r²SCAN+rVV10": 1.0, "rev-vdW-DF2": 1.0, "RPBE": 1.0}}, "notes_on_the_results": {"doubts": ["At the saddle of the hop the curvature along the estimated path is +0.12 eV/Å² in r²SCAN+rVV10 and +0.38 eV/Å² in rev-vdW-DF2, so it may be a shallow dip beside a slightly higher saddle.", "For the lowest site, saddle of the hop and clean slab, the program warned in r²SCAN+rVV10 that some electron density remains in the middle of the vacuum.", "For the lowest site, saddle of the hop and clean slab, the program warned in rev-vdW-DF2 that some electron density remains in the middle of the vacuum.", "For the lowest site, saddle of the hop and clean slab, the program warned in RPBE that some electron density remains in the middle of the vacuum."]}, "run_times": ["r²SCAN+rVV10 relaxation of a clean slab (72 atoms): 314 s on 16 vCPUs (AMD EPYC).", "search for sites and paths on the learned potential PET-MAD-S v1.6.0 (73 atoms): 146 s on 8 vCPUs (AMD EPYC).", "r²SCAN+rVV10 single points that steer the search in the DFT code, 2 runs (73 atoms): 9 to 15 s each on one H100.", "search for sites and paths on the learned potential PET-OMAD-S v1.0.0, corrected to the DFT points so far, 2 runs (73 atoms): 151 to 155 s each on 8 vCPUs (AMD EPYC, Intel Xeon).", "r²SCAN+rVV10 points that settle a minimum, and its search for lower states, in the DFT code (73 atoms): 35 s on one H100.", "r²SCAN+rVV10 points that settle a saddle, and its search for lower states, in the DFT code (73 atoms): 63 s on one H100.", "r²SCAN+rVV10 single point of a clean slab, with the search for lower states, in the DFT code (72 atoms): 300 s on 16 vCPUs (AMD EPYC).", "r²SCAN+rVV10 states of a free atom in the DFT code (1 atoms): 708 s on 8 vCPUs (Intel Xeon).", "r²SCAN+rVV10 single points for the adatom's vibrations in the DFT code, 2 runs (73 atoms): 20 to 21 s each on one H100.", "rev-vdW-DF2 relaxation of a clean slab, 2 runs (72 atoms): 18 to 188 s each on 16 vCPUs (AMD EPYC).", "rev-vdW-DF2 single point of a clean slab, with the search for lower states, in the DFT code (72 atoms): 168 s on 16 vCPUs (AMD EPYC).", "rev-vdW-DF2 states of a free atom in the DFT code (1 atoms): 149 s on 8 vCPUs (AMD EPYC).", "rev-vdW-DF2 points that settle a minimum, and its search for lower states, in the DFT code (73 atoms): 26 s on one H100.", "rev-vdW-DF2 points that settle a saddle, and its search for lower states, in the DFT code (73 atoms): 79 s on one H100.", "RPBE relaxation of a clean slab, 2 runs (72 atoms): 15 to 161 s each on 16 vCPUs (AMD EPYC).", "RPBE single point of a clean slab, with the search for lower states, in the DFT code (72 atoms): 232 s on 16 vCPUs (AMD EPYC).", "RPBE states of a free atom in the DFT code (1 atoms): 71 s on 8 vCPUs (Intel Xeon).", "RPBE points that settle a minimum, and its search for lower states, in the DFT code (73 atoms): 31 s on one H100.", "RPBE points that settle a saddle, and its search for lower states, in the DFT code (73 atoms): 69 s on one H100."]}